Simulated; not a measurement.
{"formula": "LuFe2", "space_group": "Fd-3m", "property": "relaxed structure and ground state", "method": {"name": "revPBE", "program": "dft", "in_general": "The crystal is relaxed with density functional theory in a plane-wave PAW code, using revPBE, a GGA functional, with spin. DFT starts from a learned potential's guess (PET-MAD or PET-OMat) where that lies near the starting structure, and from the starting structure too where the guess goes far. A few collinear magnetic orders are tried wherever a moment survives, and the relaxation keeps the starting symmetry unless such an order lowers it. All this is at 0 K, for perfectly ordered crystals, without zero-point energy, spin–orbit coupling, a Hubbard U or long-range dispersion forces."}, "structure": {"origin_choice": 2, "cell": {"a": 7.212}, "sites": [["Lu", "8a", 0.125, 0.125, 0.125], ["Fe", "16d", 0.5, 0.5, 0.5]], "relaxed_in": "revPBE", "starting_structure": "a calculated one from the Materials Project", "before_relaxation": {"space_group": "Fd-3m", "origin_choice": 2, "cell": {"a": 7.204}, "sites": [["Lu", "8a", 0.125, 0.125, 0.125], ["Fe", "16d", 0.5, 0.5, 0.5]]}}, "values": {"volume_Å3_per_atom": 15.63, "density_g_per_cm3": 10.15, "formation_energy_eV_per_atom": -0.141, "band_gap_eV": 0.0, "magnetic_order": "ferromagnetic", "net_spin_moment_μB_per_formula_unit": 3.21, "largest_atomic_spin_moment_μB": 1.97}, "notes_on_the_results": {"notes": ["Relaxed LuFe₂: space group Fd-3m, 6 atoms in the primitive cell, 15.63 Å³ per atom, 10.15 g/cm³", "Neighbours: Lu has 12 Fe at 2.99 Å and 4 Lu at 3.12 Å. Fe has 6 Fe at 2.55 Å and 6 Lu at 2.99 Å [icosahedron].", "Formation energy: −0.141 eV per atom, from hcp Lu (space group P6_3/mmc) and ferromagnetic bcc Fe (space group Im-3m).", "Magnetism: ferromagnetic, with a net moment of 3.21 μB per formula unit (μ₀M = 0.798 T). The moments within atomic spheres, whose radii are about 0.4 of each atom's shortest bond and so grow with it, are Lu −0.30, Fe 1.97 μB. The opposed moments on Lu are too small to count in the order's name, and over 0.5 μB they would make it ferrimagnetic.", "This is the lowest state found from 11 collinear starts. On the structure relaxed from parallel spins, rougher runs with fewer k-points give the states these energies in meV per Fe, by the share of Fe–Fe pairs that are opposed: parallel, 0; 1/4 at 2.55 Å and half at 4.42 Å, +89; 1/3 at 2.55 Å and 2/3 at 4.42 Å, +106; 2/3 at 2.55 Å and 2/3 at 4.42 Å (1.5 μB on Fe), +186. With each relaxed and with the full k-points, the best other state lies 82 meV per Fe higher. The list leaves out further states, from +206 up.", "Band gap (revPBE): none, so it is a metal. The density of states at the Fermi level, averaged over about 0.1 eV, is 0.94 per eV per atom. Its spin polarisation is 13%, in favour of the majority spin."]}, "run_times": {"this_calculation": ["revPBE single point, 14 runs: from 3 s (6 atoms, 7×7×7 k-mesh, light settings) to 54 s (12 atoms, 500 k-points, spin-polarised) on 4 vCPUs, summing to 3.9 min.", "revPBE relaxation (6 atoms, 432 k-points, spin-polarised, 6 steps): 8 s on 4 vCPUs (AMD EPYC).", "revPBE relaxation (12 atoms, 242 k-points, spin-polarised, 7 steps): 23 s on 16 vCPUs (AMD EPYC).", "revPBE single point, 4 runs (6 atoms, spin-polarised, light settings): from 5 s (7×7×7 k-mesh) to 14 s (8×8×8 k-mesh) on 4 vCPUs, summing to 46 s.", "revPBE single point with band energies (6 atoms, 1,024 k-points, bands at 96 k-points, spin-polarised): 9 s on 4 vCPUs (AMD EPYC).", "Together these used 26 vCPU-minutes."]}}